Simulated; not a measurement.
{"reaction": "[Ru(H₂O)₆]³⁺ + C₆H₄NO₂⁻ ⇌ [Ru(C₆H₄NO₂)(H₂O)₄]²⁺ + 2 H₂O", "what": "Binding of C₆H₄NO₂⁻, to give Ru(III) with 1 × picolinate, at a net charge of +2", "ligand": {"name": "picolinate", "as_a_neutral_molecule": "C₆H₅NO₂", "SMILES_without_its_movable_protons,_and_with_its_donors_numbered": "[n:1]1ccccc1C([O-:2])=[O:3]"}, "about": "An equilibrium in water at 25 °C and infinite dilution, of the sort that decides what wet etches, cleans and polishes dissolve and keep in solution. A complex here has one central atom, and is given in its lowest form found, with whatever number of bound waters that has. Ions and ligands are crossed to fill series, so many of these species would really precipitate, polymerise or react further, or form too slowly to be seen, and none of that is considered.", "series": ["Binding of C₆H₄NO₂⁻, to give M(III) with 1 × picolinate, at a net charge of +2", "Binding of L, with a charge of −1, to give Ru(III) with 1 × L, at a net charge of +2", "Binding of C₆H₄NO₂⁻, to give Ru(III) with n × picolinate, at a net charge of +3 − n"], "method": {"solvent": "There are two models of the water, both inside a continuum. The fuller one gives each solute 12 explicit outer waters, beyond any that are bound to its centre. The other has no outer waters. The continuum has no hydrogen bonds, and hydrates small or highly charged ions too weakly, so without outer waters a reaction that neutralises charge is often too favourable by many powers of ten.", "structures": "The learned potential OrbMol-v2, with a cheap continuum and corrections from DFT, searched the number of bound waters, the donors, the protons' places, the shape and the conformation. The lowest forms were then relaxed in B3LYP-D4 by PySCF, in C-PCM water with SMD's radii, with def2-SVP on H to F, def2-TZVP on heavier atoms (less the main groups' f functions), and diffuse functions on N, chalcogens and halogens. They were ranked by their free energy in ωB97M-V, the main method, less 8 kJ/mol for each bound water, which is our estimate of its gain from outer waters. The lowest was given outer waters, as were any close second and any likely form with one or two more bound waters, which may last only among outer ones. The lowest of those was then taken, by that method and the potential's vibrations, or by DFT's own where those were in doubt. It's used in every method. The model with no outer waters uses the form from which that cluster was begun, which needn't be its own lowest. Except under its clusters, a species is described below as it is with no outer waters.", "outer_waters": "The learned potential searched about 250 arrangements of the outer waters on that form, and B3LYP-D4 relaxed the whole of the likeliest cluster in which the solute keeps its protons and ligands. Its vibrations are from one-sided differences of DFT's forces, less the potential's estimate of their anharmonic error. A solute X has the chemical potential of X(H₂O)₁₂, less that of (H₂O)₁₂ at a twelfth of the liquid's concentration. One minimum so stands for the liquid's many arrangements. Bound waters may come off as it relaxes, which leaves more than 12 outer ones, and those further ones are subtracted at water's own chemical potential. The solute's conformation isn't searched again among the waters, so it may keep an inner hydrogen bond that they would really open. A free ligand, or an ion with only water's ligands, usually has the mean of two or three independent searches. Any CCSD(T) value with outer waters is ωB97M-V's, plus what CCSD(T) changes in the reaction without them, in which each proton is for this counted as H₃O⁺ less H₂O. There is none if a species has another form among the waters.", "free_energies": "All methods share the terms for nuclear motion: a rigid rotor with B3LYP-D4's unscaled harmonic vibrations, from differences of its forces, with Grimme's free-rotor entropy for modes under about 100 cm⁻¹. Small imaginary wavenumbers, which waters' nearly free turns often give, count as real. The terms include the spin's multiplicity and the symmetry number, which for a complex and its clusters is that of its donors on the nearest ideal polyhedron, halved if it's chiral and its ligand isn't. A linear complex has the whole molecule's, if that is larger. Other forms, conformers and orbital degeneracy aren't counted. Solutes are at 1 mol/L, and water is the pure liquid.", "energies": "Final energies are single points by PySCF, in the def2-TZVPD basis with density fitting, in SMD's continuum of water at 25 °C, with SMD18's radii for Br and I and at least 2 Å for each metal. Elements past Kr have def2's scalar-relativistic core potentials, and there is no other relativity, no spin–orbit coupling and no counterpoise correction. The second continuum is C-PCM, with 1.2 times the van der Waals radii (1.32 Å for H, and at least 2.4 Å for metals) and no surface tensions. The values in a vacuum are on the same structures. There most ions with two or more negative charges don't bind their last electrons, which only the basis holds in. Open shells are unrestricted. Several fillings of the centre's open shell were tried where its levels lie close.", "water": "With outer waters, a water molecule's chemical potential is the step from (H₂O)₁₂ to (H₂O)₁₃, by the means of about 16 searches of each. Without them, it's that of one molecule in the continuum, at 55.34 mol/L.", "properties": "Charges, spins and Wiberg's bond orders are of ωB97M-V's orbitals in SMD, in intrinsic atomic orbitals that are built on the free atoms' Hartree–Fock orbitals. The frontier levels are that calculation's too, where the lowest empty one is often a diffuse state, and the dipole is about the centre of mass.", "tests": "Of 464 species that were searched again with twice the starts, 13 came out over 14 kJ/mol lower with outer waters, which is 2.5 powers of ten in a constant, and 13 as much higher. The largest fall was 25 kJ/mol. Of 925 searches of outer waters on ions that had several, 1 ended over 25 kJ/mol above their middle one, or the lower of two. Such a stray is left out, but wouldn't be noticed in a complex with a ligand, which nearly always has only one. In 189 reactions with no outer waters, ωB97M-V/def2-QZVPPD was 2.9 kJ/mol from the main method on average (4.2% of their free energies' mean size). In 189 reactions with no outer waters, ωB97M-V by Psi4 was 0.9 kJ/mol from the main method on average (1.3% of their free energies' mean size).", "runs": "The runs below include those on rival forms, whose warnings needn't apply to the forms that are used."}, "results": [{"model": "with 12 outer waters", "equation": "[Ru(H₂O)₆]³⁺ + C₆H₄NO₂⁻ ⇌ [Ru(C₆H₄NO₂)(H₂O)₄]²⁺ + 2 H₂O", "known_error": "Against 553 binding constants that were measured, or follow from measured constants, ωB97M-V's values with 12 outer waters were 2.5 powers of ten off on average (50% of their mean size), with a mean error of +1.8. The other methods' average misses were: PBE0-D3(BJ) 3.3, r²SCAN-D4 2.9, CCSD(T) 2.5 (on 131). Between like-charged cases that differ only in the ion or the ligand, the 2741 changes were off by 67% of their measured mean size, and 92% of the 1754 of a power of ten or more had the right sign. Within one oxidation state, the 2708 changes were off by 67% of their measured mean size, and 92% of the 1736 of a power of ten or more had the right sign. The check of ωB97M-V, whose marks were 2 powers of ten, 50% and 85%, was missed. For the 172 with a ligand that we class, like this one, as binding by two donors, the mean error was +2.3, with a standard deviation of 1.8. For the 51 with this case's charges, the mean error was +0.3, with a standard deviation of 2.1. For the 3 with this ligand, the mean error was +1.9. Too few have this ion to give an error for those.", "scatter": "Independent searches of one solute's outer waters scatter by about 6 kJ/mol, which here is a standard deviation of about 1.3 in the value.", "log₁₀ K of binding": {"ωB97M-V": 14.3, "PBE0-D3(BJ)": 16.9, "r²SCAN-D4": 17.3}, "agreement": "The 3 methods agree in sign, and span 3.0, or 21% of ωB97M-V's value. They share the structures and the model of the water, whose errors aren't in that spread."}, {"model": "with no outer waters", "equation": "[Ru(H₂O)₆]³⁺ + C₆H₄NO₂⁻ ⇌ [Ru(C₆H₄NO₂)(H₂O)₄]²⁺ + 2 H₂O", "known_error": "Against 553 binding constants that were measured, or follow from measured constants, ωB97M-V's values with no outer waters were 9.3 powers of ten off on average (185% of their mean size), with a mean error of +9.3. The other methods' average misses were: PBE0-D3(BJ) 10.0, r²SCAN-D4 10.1, LC-ωPBE-D3(BJ) 10.4, CCSD(T) 9.1 (on 188). Between like-charged cases that differ only in the ion or the ligand, the 2741 changes were off by 121% of their measured mean size, and 93% of the 1754 of a power of ten or more had the right sign. Within one oxidation state, the 2708 changes were off by 120% of their measured mean size, and 93% of the 1736 of a power of ten or more had the right sign. The check of ωB97M-V, whose marks were 2 powers of ten, 50% and 85%, was missed. For the 172 with a ligand that we class, like this one, as binding by two donors, the mean error was +9.8, with a standard deviation of 4.6. For the 51 with this case's charges, the mean error was +10.5, with a standard deviation of 5.4. For the 3 with this ligand, the mean error was +7.0. Too few have this ion to give an error for those.", "log₁₀ K of binding": {"ωB97M-V": 27.1, "PBE0-D3(BJ)": 29.6, "r²SCAN-D4": 30.7, "LC-ωPBE-D3(BJ)": 28.7}, "agreement": "The 4 methods agree in sign, and span 3.6, or 13% of ωB97M-V's value. They share the structures and the model of the water, whose errors aren't in that spread.", "in_another_continuum": {"ωB97M-V in C-PCM": 37.4}}], "free_energy's_parts_kJ_per_mol": {"ωB97M-V energy in a vacuum": -1417.9, "ωB97M-V SMD solvation": 1282.4, "B3LYP-D4 nuclear motion, with spin and symmetry": -19.0, "total with no outer waters": -154.5, "ωB97M-V change to the model with outer waters": 72.9, "total with 12 outer waters": -81.6}, "species": [{"species": "[Ru(H₂O)₆]³⁺", "spin": "doublet", "spins_tried": ["doublet"], "ωB97M-V_⟨S²⟩": 0.752, "coordination_number": 6, "shape": "octahedral", "bonds_to_the_centre": [{"donor": "H₂O", "B3LYP-D4_lengths_Å": [2.025, 2.026, 2.033, 2.034, 2.084, 2.084], "ωB97M-V_bond_orders": [0.41, 0.41, 0.41, 0.41, 0.35, 0.35]}], "ωB97M-V_charges_e": {"Ru": 1.47, "H₂O, on average": 0.26}, "ωB97M-V_spin_on_the_centre": 0.92, "most_positive_proton": {"on": "O", "ωB97M-V_charge_e": 0.459, "B3LYP-D4_bond_length_Å": 0.975}, "ωB97M-V_levels_eV": {"highest filled": -10.667, "lowest empty": -1.834}, "ωB97M-V_dipole_D": 0.03, "ωB97M-V_SMD_solvation_energy_kJ_per_mol": -1990.6, "B3LYP-D4_zero_point_energy_kJ_per_mol": 409.2, "symmetry_number": 24, "searched": {"relaxations by the learned potential": 396, "constitutions ranked by DFT": 6, "forms that DFT began to relax": 10}, "its_clusters_with_outer_waters": [{"hydrogen_bonds_given_to_the_outer_waters": 12, "hydrogen_bonds_taken_from_them": 2, "ωB97M-V_charge_on_them_e": 0.99, "B3LYP-D4_bonds_to_the_centre_Å": {"H₂O": [2.018, 2.02, 2.039, 2.05, 2.105, 2.11]}, "ωB97M-V_chemical_potential_less_that_with_no_outer_waters_kJ_per_mol": -108.7}, {"hydrogen_bonds_given_to_the_outer_waters": 12, "hydrogen_bonds_taken_from_them": 2, "ωB97M-V_charge_on_them_e": 0.98, "B3LYP-D4_bonds_to_the_centre_Å": {"H₂O": [2.026, 2.027, 2.041, 2.057, 2.096, 2.103]}, "ωB97M-V_chemical_potential_less_that_with_no_outer_waters_kJ_per_mol": -104.3}, {"hydrogen_bonds_given_to_the_outer_waters": 12, "hydrogen_bonds_taken_from_them": 2, "ωB97M-V_charge_on_them_e": 1.02, "B3LYP-D4_bonds_to_the_centre_Å": {"H₂O": [2.021, 2.027, 2.031, 2.058, 2.094, 2.121]}, "ωB97M-V_chemical_potential_less_that_with_no_outer_waters_kJ_per_mol": -104.6}]}, {"species": "C₆H₄NO₂⁻", "spin": "singlet", "ωB97M-V_most_negative_donor's_charge_e": -0.77, "ωB97M-V_levels_eV": {"highest filled": -9.471, "lowest empty": 0.878}, "ωB97M-V_dipole_D": 15.02, "ωB97M-V_SMD_solvation_energy_kJ_per_mol": -305.9, "B3LYP-D4_zero_point_energy_kJ_per_mol": 238.0, "symmetry_number": 1, "searched": {"relaxations by the learned potential": 176, "constitutions ranked by DFT": 1, "forms that DFT began to relax": 3}, "its_clusters_with_outer_waters": [{"hydrogen_bonds_given_to_the_outer_waters": 0, "hydrogen_bonds_taken_from_them": 5, "ωB97M-V_charge_on_them_e": -0.36, "ωB97M-V_chemical_potential_less_that_with_no_outer_waters_kJ_per_mol": -7.6}, {"hydrogen_bonds_given_to_the_outer_waters": 0, "hydrogen_bonds_taken_from_them": 6, "ωB97M-V_charge_on_them_e": -0.41, "ωB97M-V_chemical_potential_less_that_with_no_outer_waters_kJ_per_mol": -10.1}, {"hydrogen_bonds_given_to_the_outer_waters": 0, "hydrogen_bonds_taken_from_them": 5, "ωB97M-V_charge_on_them_e": -0.38, "ωB97M-V_chemical_potential_less_that_with_no_outer_waters_kJ_per_mol": -8.5}]}, {"species": "[Ru(C₆H₄NO₂)(H₂O)₄]²⁺", "spin": "doublet", "spins_tried": ["doublet"], "ωB97M-V_⟨S²⟩": 0.753, "coordination_number": 6, "shape": "octahedral", "opposite_each_other": ["H₂O and H₂O", "H₂O and carboxyl O of C₆H₄NO₂", "H₂O and ring N of C₆H₄NO₂"], "bonds_to_the_centre": [{"donor": "carboxyl O of C₆H₄NO₂", "B3LYP-D4_lengths_Å": [1.972], "ωB97M-V_bond_orders": [0.55]}, {"donor": "ring N of C₆H₄NO₂", "B3LYP-D4_lengths_Å": [2.033], "ωB97M-V_bond_orders": [0.48]}, {"donor": "H₂O", "B3LYP-D4_lengths_Å": [2.04, 2.042, 2.087, 2.136], "ωB97M-V_bond_orders": [0.39, 0.39, 0.33, 0.27]}], "ωB97M-V_charges_e": {"Ru": 1.36, "C₆H₄NO₂": -0.28, "H₂O, on average": 0.23}, "ωB97M-V_spin_on_the_centre": 0.92, "most_positive_proton": {"on": "O", "ωB97M-V_charge_e": 0.456, "B3LYP-D4_bond_length_Å": 0.974}, "ωB97M-V_levels_eV": {"highest filled": -10.054, "lowest empty": -1.448}, "ωB97M-V_dipole_D": 20.55, "ωB97M-V_SMD_solvation_energy_kJ_per_mol": -952.4, "B3LYP-D4_zero_point_energy_kJ_per_mol": 519.1, "symmetry_number": 1, "searched": {"relaxations by the learned potential": 440, "constitutions ranked by DFT": 32, "forms that DFT began to relax": 13}, "B3LYP-D4_harmonic_wavenumbers_cm⁻¹": "58 68 103 126 127 144 165 175 177 194 197 211 229 244 259 296 331 342 396 402 417 424 436 478 487 493 503 518 559 570 677 703 732 750 767 782 810 826 836 873 930 1006 1049 1059 1086 1119 1158 1175 1308 1325 1361 1479 1518 1594 1602 1606 1627 1654 1664 1712 3214 3226 3232 3245 3696 3700 3711 3721 3776 3776 3786 3792", "B3LYP-D4_atoms_Å": "Ru 0.000 0.000 0.000; N 0.058 0.892 1.825; C 1.146 1.197 2.546; C 1.037 1.817 3.792; C -0.227 2.123 4.295; C -1.356 1.800 3.537; C -1.176 1.184 2.306; C -2.313 0.784 1.412; O -1.940 0.194 0.298; O -3.485 0.984 1.698; H 2.116 0.939 2.121; H 1.944 2.051 4.351; H -0.336 2.608 5.267; H -2.366 2.015 3.884; O -0.266 -0.969 -1.885; O 0.055 1.826 -0.908; O -0.056 -1.849 0.864; O 2.045 -0.247 -0.337; H 0.289 -0.627 -2.608; H -1.181 -0.921 -2.213; H 0.327 2.605 -0.389; H 0.501 1.876 -1.772; H 0.372 -2.573 0.372; H 0.194 -1.941 1.801; H 2.313 -0.503 -1.238; H 2.649 0.464 -0.059", "its_clusters_with_outer_waters": [{"hydrogen_bonds_given_to_the_outer_waters": 8, "hydrogen_bonds_taken_from_them": 3, "ωB97M-V_charge_on_them_e": 0.64, "B3LYP-D4_bonds_to_the_centre_Å": {"carboxyl O of C₆H₄NO₂": [2.014], "ring N of C₆H₄NO₂": [2.039], "H₂O": [2.017, 2.048, 2.055, 2.136]}, "ωB97M-V_chemical_potential_less_that_with_no_outer_waters_kJ_per_mol": -59.8}], "the_first_cluster's_B3LYP-D4_atoms_Å": "Ru 0.000 0.000 0.000; N 0.449 0.978 1.732; C 1.574 1.643 2.025; C 1.758 2.249 3.269; C 0.750 2.164 4.227; C -0.426 1.479 3.909; C -0.543 0.901 2.651; C -1.776 0.165 2.212; O -1.734 -0.289 0.982; O -2.744 0.015 2.948; H 2.341 1.692 1.255; H 2.690 2.780 3.468; H 0.872 2.628 5.208; H -1.250 1.388 4.617; O -0.586 -0.993 -1.798; O -0.790 1.734 -0.750; O 0.710 -1.689 0.843; O 1.786 0.364 -0.948; H -0.105 -1.817 -2.059; H -1.562 -1.135 -1.949; H -0.089 2.427 -0.910; H -1.363 1.661 -1.576; H 0.757 -2.562 0.351; H 1.503 -1.640 1.454; H 1.950 -0.042 -1.844; H 2.645 0.214 -0.419; O -3.183 -1.047 -2.328; H -3.659 -1.248 -1.477; H -3.528 -1.660 -2.994; O 1.010 -2.968 -2.803; H 0.697 -3.411 -3.606; H 1.656 -2.284 -3.097; O 4.557 -2.205 -1.418; H 5.383 -2.366 -1.900; H 3.873 -2.121 -2.104; O 2.941 -1.732 2.233; H 2.991 -1.846 3.194; H 3.279 -2.573 1.816; O 1.390 3.204 -1.114; H 1.836 2.336 -1.185; H 1.499 3.619 -1.984; O 2.370 -0.662 -3.364; H 1.660 -0.224 -3.894; H 3.216 -0.382 -3.745; O 4.007 -0.082 0.292; H 4.354 -0.794 -0.292; H 3.733 -0.554 1.110; O -0.013 0.364 -4.201; H -0.398 -0.166 -4.915; H -0.269 -0.103 -3.373; O 3.651 -3.831 0.704; H 4.055 -3.336 -0.041; H 2.751 -4.046 0.374; O -2.355 1.561 -2.861; H -1.703 1.410 -3.571; H -2.770 0.678 -2.729; O -4.140 -1.394 0.144; H -3.297 -1.053 0.525; H -4.201 -2.313 0.444; O 1.049 -4.011 -0.331; H 0.371 -4.694 -0.216; H 1.055 -3.777 -1.292"}], "run_times": ["a search by a learned potential (OrbMol-v2, with a cheap continuum), with single points by B3LYP-D4 in C-PCM water in PySCF, 4 runs (3 to 19 atoms): 18 to 195 s each on 8 vCPUs (AMD EPYC, Intel Xeon).", "relaxation of the likeliest forms by B3LYP-D4 in C-PCM water, in PySCF, 2 runs (19 atoms): 747 to 863 s each on 8 vCPUs (AMD EPYC).", "a search by a learned potential (OrbMol-v2, with a cheap continuum), with single points and forces by B3LYP-D4 in C-PCM water in PySCF (19 atoms): 160 s on 8 vCPUs (Intel Xeon).", "relaxation of the likeliest forms by B3LYP-D4 in C-PCM water, in PySCF, 2 runs (3 to 13 atoms): 17 to 186 s each on 4 vCPUs (AMD EPYC).", "vibrations by B3LYP-D4 in C-PCM water, in PySCF, 2 runs (3 to 13 atoms): 5 to 374 s each on 4 vCPUs (AMD EPYC).", "def2-TZVPD single points in PySCF, in four functionals in SMD water, and in ωB97M-V also in C-PCM and a vacuum, 6 runs (3 to 19 atoms): 11 to 653 s each on 4 vCPUs (AMD EPYC, Intel Xeon).", "vibrations by B3LYP-D4 in C-PCM water, in PySCF, 2 runs (19 to 26 atoms): 388 to 1,679 s each on 16 vCPUs (AMD EPYC).", "a search of outer waters by a learned potential (OrbMol-v2, with a cheap continuum), 7 runs (49 to 62 atoms): 709 to 1,849 s each on 32 vCPUs (AMD EPYC, Intel Xeon).", "relaxation with outer waters by B3LYP-D4 in C-PCM water, in PySCF, 6 runs (49 to 55 atoms): 601 to 1,447 s each on 16 vCPUs (AMD EPYC, Intel Xeon).", "vibrations with outer waters by B3LYP-D4 in C-PCM water, in PySCF, 20 runs (49 to 62 atoms): 1,130 to 6,629 s each on 32 vCPUs (AMD EPYC, Intel Xeon).", "def2-TZVPD single points in PySCF, in three functionals in SMD water, 6 runs (49 to 55 atoms): 785 to 2,246 s each on 16 vCPUs (AMD EPYC, Intel Xeon).", "a search by a learned potential (OrbMol-v2, with a cheap continuum), with single points and forces by B3LYP-D4 in C-PCM water in PySCF, 2 runs (32 atoms): 1,193 to 1,375 s each on 16 vCPUs (AMD EPYC).", "relaxation of the likeliest forms by B3LYP-D4 in C-PCM water, in PySCF, 2 runs (29 atoms): 1,325 to 1,764 s each on 16 vCPUs (AMD EPYC, Intel Xeon).", "def2-TZVPD single points in PySCF, in four functionals in SMD water, and in ωB97M-V also in C-PCM and a vacuum, 2 runs (26 atoms): 1,215 to 1,313 s each on 8 vCPUs (AMD EPYC, Intel Xeon).", "relaxation with outer waters by B3LYP-D4 in C-PCM water, in PySCF (62 atoms): 3,412 s on 32 vCPUs (AMD EPYC).", "def2-TZVPD single points in PySCF, in three functionals in SMD water (62 atoms): 1,550 s on 32 vCPUs (AMD EPYC)."]}